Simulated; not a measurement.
{"formula": "SrCdMn2Cl8", "space_group": "P2/m", "property": "refractive index and optical absorption", "method": {"name": "r²SCAN+U+rVV10 by independent particles, moved to HSE06's gap, without excitons, local fields, phonons or spin–orbit coupling", "program": "dft", "known_error": "We have no test on magnets, and in our tests on 54 other crystals with direct gaps over 1.2 eV, it missed the refractive index measured below the gap by 3% on average."}, "notes": ["In a magnet one shift for all transitions is crude, and those within an ion's own shell, which colour many such crystals, are missing.", "The onsets share the error of HSE06's gap. We have no test on such salts of divalent manganese, and in our tests on ten ionic halides without moments, to which it gave 4 to 6 eV, HSE06 was 1.1 to 2.6 eV narrower than the measured band gap.", "The remaining notes are on the crystal's structure and ground state.", "In our tests on five chlorides and bromides, the gap in r²SCAN with a U was up to 1.5 eV too narrow.", "r²SCAN+U+rVV10 can choose the wrong magnetic order, or give one to a crystal that really has none."], "values": {"refractive_index_at_long_wavelengths": 1.8, "electronic_permittivity": 3.25, "refractive_index_at_589_nm": 1.83, "refractive_index_at_589_nm_by_polarisation": {"at 44° from c": 1.82, "at 45° from a": 1.84, "along b": 1.84}, "birefringence_at_long_wavelengths": 0.028, "birefringence_at_589_nm": 0.028, "abbe_number": 36, "onset_of_direct_absorption_at_1_per_μm_eV": 4.98, "onset_above_band_gap_eV": 0.53, "onset_of_direct_absorption_at_10_per_μm_eV": 5.23, "direct_absorption_at_589_nm_per_μm": 0, "efficiency_of_an_ideal_solar_cell_0.5_μm_thick_by_direct_absorption_percent": 0.0}, "structure": {"cell": {"a": 6.017, "b": 7.859, "c": 6.315, "beta": 90.73}, "sites": [["Sr", "1a", 0, 0, 0], ["Cd", "1b", 0, 0.5, 0], ["Mn", "2l", 0.5, 0.2582, 0.5], ["Cl", "2m", 0.2785, 0, 0.6378], ["Cl", "2n", 0.2651, 0.5, 0.6554], ["Cl", "4o", 0.2572, 0.2693, 0.17]], "relaxed_in": "r²SCAN+U+rVV10 (U = 1.7 eV on Mn)", "starting_structure": "a calculated one from the Alexandria database"}, "ground_state": {"method": "r²SCAN+U+rVV10", "program": "dft", "energy_above_hull_meV_per_atom": 53, "magnetic_order": "antiferromagnetic"}, "notes_on_the_results": {"notes": ["Every transition is moved up by 0.77 eV, which makes the least direct gap 4.63 eV, as in HSE06. The band gap in HSE06 is 4.45 eV, and without phonons nothing is absorbed between the two.", "The transition across r²SCAN+U+rVV10's least direct gap is forbidden or nearly so: its Kane energy 2|p|²/m is under 0.01 eV. The first transition at that point whose mean Kane energy is 1 eV or more lies 0.60 eV higher.", "Direct absorption that is under 1 per μm, but can still matter in a thick piece, begins at the least direct gap of 4.63 eV.", "The polarisations' onsets lie close together: their spread, from where one reaches 1 per μm to where all do, is 0.08 eV.", "Up to 12 eV, the mean ε₂, smoothed by 0.1 eV, has peaks of 4.3 at 8.8 eV and 3.8 at 9.8 eV."]}, "run_times": {"this_property": ["HSE06 single point with band energies (24 atoms, 12 k-points, bands at 3 k-points, spin-polarised): 3.1 min on 16 vCPUs (Intel Xeon).", "r²SCAN+U+rVV10 single point with independent-particle optics (24 atoms, 72 k-points, 36-point k-mesh for the optics, 255 bands, k·p interpolation between the k-points, spin-polarised): 2.8 min on 16 vCPUs (Intel Xeon).", "r²SCAN+U+rVV10 single point with independent-particle optics (24 atoms, 72 k-points, 1 k-point for the optics, 85 empty bands, spin-polarised): 89 s on 16 vCPUs (Intel Xeon).", "Together these used 2.0 vCPU-hours."]}}